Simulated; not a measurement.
{"formula": "CaWSbO6", "space_group": "C2/c", "property": "band gap and magnetic moments under pressure", "method": {"name": "r²SCAN+U (U = 3 eV on W), from cells of slightly less and more volume with the shape and atoms relaxed, at 0 K", "program": "dft", "known_error": "In our tests of r²SCAN on nine mostly stiff crystals without moments, the gap's dE/d ln V was on average 1.0 eV from the measured one and its dE/dP 7 meV per GPa, though a soft crystal's error per GPa can be many times that, and those tests say nothing of a magnet's slopes."}, "notes": ["The slopes leave out spin–orbit coupling, which can change them.", "The remaining notes are on the crystal's structure and ground state.", "The gap in r²SCAN+U may be too narrow, but a U on Mo or W can also open a gap in a crystal that is really a metal.", "The magnetic orders were compared without spin–orbit coupling, which is strong on W, and can change which is lowest.", "r²SCAN+U can choose the wrong magnetic order, or give one to a crystal that really has none.", "A U can give moments to a compound with one d electron that really has none, as it does the metal SrVO₃, and VO₂, whose ions really pair.", "With a U, an order of the d orbitals can distort a crystal far more than it really does."], "caution": "Some of these results are doubtful; see the notes after them.", "values": {"gap_slope_with_pressure_meV_per_GPa": -6.3, "gap_slope_with_log_volume_eV": 0.58, "least_direct_gap_slope_with_log_volume_eV": -0.04, "log_moment_slope_with_log_volume": 0.19, "hydrostatic_bulk_modulus_GPa": 91.6}, "structure": {"cell": {"a": 5.225, "b": 9.323, "c": 9.883, "beta": 90.68}, "sites": [["Ca", "4a", 0, 0, 0], ["W", "4e", 0, 0.3355, 0.25], ["Sb", "4e", 0, 0.662, 0.25], ["O", "8f", 0.1256, 0.4966, 0.1405], ["O", "8f", 0.1848, 0.1818, 0.1416], ["O", "8f", 0.1886, 0.1883, 0.6435]], "relaxed_in": "r²SCAN+U (U = 3 eV on W)", "starting_structure": "a calculated one from the Alexandria database"}, "ground_state": {"method": "r²SCAN+U", "program": "dft", "energy_above_hull_meV_per_atom": 125, "band_gap_eV": 1.52, "band_gap_with_spin_orbit_eV": 1.5, "magnetic_order": "antiferromagnetic"}, "notes_on_the_results": {"notes": ["With 2% less and more volume (steps of 0.02 in ln V), and the shape and atoms relaxed, in the same magnetic order, the pressure changes by +1.93 and −1.74 GPa, which is a bulk modulus of 91.6 GPa. Each 1% of volume changes a by 0.11%, b by 0.15% and c by 0.74%, and the angles too.", "The r²SCAN+U gap changes by −11 meV when squeezed and by +12 meV when stretched, so dE/d ln V is 0.58 eV and dE/dP is −6.3 meV per GPa.", "The least direct gap changes by +1 meV when squeezed and by 0 meV when stretched, so its dE/d ln V is −0.04 eV and its dE/dP is 0.4 meV per GPa.", "The integral of the spin density's size, which is 0.12 μB per atom, changes by −0.38% when squeezed and by +0.38% when stretched, so d ln m/d ln V is 0.19.", "A slope of under 1 eV in the volume is within the method's error, so even its sign is unsure.", "The remaining notes are on the crystal's structure and ground state.", "The crystal's relaxation began in space group P-31c with 18 atoms in the primitive cell, and didn't keep that symmetry."]}, "run_times": {"this_property": ["r²SCAN+U relaxation in a fixed cell, 9 runs (36 atoms, 90 k-points, spin-polarised): from 59 s (4 steps) to 2.5 min (7 steps) on 16 vCPUs, summing to 14 min.", "r²SCAN+U single point with band energies, 3 runs (36 atoms, 90 k-points, spin-polarised): from 51 s to 95 s (both of those: bands at 57 k-points) on 16 vCPUs (AMD EPYC), summing to 3.7 min.", "Together these used 4.8 vCPU-hours."]}}